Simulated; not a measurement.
{"formula": "CdAlSbS", "space_group": "R3m", "property": "Pockels effect", "method": {"name": "r²SCAN perturbation theory for χ⁽²⁾, the Raman tensors and the Born charges, and r²SCAN+rVV10 finite displacements for the vibrations at Γ, in a clamped cell at 0 K and at low optical frequency", "program": "The DFT code, with our own scripts for combining those by Veithen, Gonze and Ghosez's formula", "known_error": "The error of these figures isn't known, since our tests against measurement counted no such run."}, "notes": ["The values leave out spin–orbit coupling.", "The remaining notes are on the crystal's structure and ground state.", "Without spin–orbit coupling, a narrow gap in r²SCAN+rVV10 of a compound of Sb, Te, Hg or Tl can be too wide as well as too narrow.", "With spin–orbit coupling a gap in r²SCAN+rVV10 is usually too narrow, so it needn't be nearer the real one than the gap without."], "caution": "Some of these results are doubtful; see the notes after them.", "structure": {"cell": {"a": 4.267, "c": 20.548}, "sites": [["Cd", "3a", 0, 0, 0], ["Al", "3a", 0, 0, 0.4883], ["Sb", "3a", 0, 0, 0.8657], ["S", "3a", 0, 0, 0.3769]], "relaxed_in": "r²SCAN+rVV10", "starting_structure": "a calculated one, made by putting other elements into a structure from the Materials Project or the Crystallography Open Database and relaxing it with the learned potential PET-OMat"}, "values": {"largest_r_pm_per_V": null, "largest_n3r_pm_per_V": null, "largest_n3r_over_the_permittivity_along_the_field_pm_per_V": null}, "ground_state": {"method": "r²SCAN+rVV10", "program": "dft", "energy_above_hull_meV_per_atom": 36, "magnetic_order": "none"}, "notes_on_the_results": {"notes": ["This run failed a check, so its figures are only in these notes, as calculated, and aren't given as values. In r²SCAN+rVV10 the least direct gap is only 0.64 eV, under our limit of 0.7 eV, below which a response of third order depends strongly on the gap, and may not be converged.", "The electrons' response keeps r²SCAN's own gap, which is about 0.7 eV on its k-mesh, though a mesh can miss the band edges. The cell is clamped, as above its acoustic resonances, so the part that a piezoelectric strain adds is left out.", "r in pm/V, with its electrons' and its ions' parts in brackets, and x along a and z along c: r₅₁ = −3.17 (−2.77, −0.40), r₁₃ = −3.11 (−2.68, −0.42), r₂₂ = −2.76 (−2.72, −0.04), r₃₃ = +0.30 (+1.23, −0.93), and symmetry gives the rest.", "The largest coefficient for any polarisation of the light and direction of the field is 5.33 pm/V, for light polarised at θ = 63° from z and φ = −30° from x, and a field at θ = 63° from z and φ = −30° from x. The clamped permittivity along that field is 10.6.", "Of that coefficient, taken as positive, the electrons give +4.77 pm/V and the ions +0.56. The ions' largest parts come from the vibrations at 209 cm⁻¹ (+0.57 pm/V, with its kinetic energy 83% on S and 15% on Cd), 333 cm⁻¹ (−0.54 pm/V, with 83% on Al and 17% on Sb) and 162 cm⁻¹ (+0.35 pm/V, with 62% on Cd and 28% on Sb).", "The electrons' refractive index n at low frequency is 2.773 for light polarised across c and 2.732 along it. A field E changes the refractive index n by −n³rE/2.", "The product n³r reaches 113 pm/V, for about the same light and field as r.", "The ratio of n³r to the clamped permittivity along the field reaches 10.6 pm/V, for about the same light and field as r."]}, "run_times": {"this_property": ["r²SCAN DFPT Raman tensors and χ⁽²⁾ with their ground state (4 atoms, 6×6×6 k-mesh, 14×14×14 k-mesh for the density and further k-points of its own for the field's response): 6.7 min on 16 vCPUs (AMD EPYC).", "r²SCAN+rVV10 finite-difference Γ-point phonons with their ground state (4 atoms, 392 k-points): 38 s on 4 vCPUs (AMD EPYC 9R45).", "r²SCAN DFPT permittivity and Born charges with their ground state (4 atoms, 392 k-points, further k-points of its own for the field's response): 1.9 min on 4 vCPUs (Intel Xeon 6975P-C).", "Together these used 2.0 vCPU-hours."]}}